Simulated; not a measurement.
{"material": "amorphous Zn₀.₆Al₀.₄O₁.₂ on Si₃Ge", "family": "amorphous insulators on silicon, germanium and other cubic channels", "design": {"channel": "Si3Ge", "host": "Zn", "guest": "Al", "share": 0.4, "nitrogen": 0}, "what": "one periodic stack of amorphous Zn₀.₆Al₀.₄O₁.₂ and Si₃Ge(001), with two interfaces", "formula": "Al28Zn42Ge24O100Si64", "method": "A stack is periodic, with two abrupt interfaces on Si₃Ge(001), and has no native oxide, interlayer, hydrogen or fixed charge. The insulator has just enough extra anions to take the electrons of the faces' cut bonds. The channel is an unstrained, ordered cell of eight atoms, and not a random alloy. The insulator was melted and quenched between the faces by the learned potential PET-MAD, with every mass set to 25 u, under restraints that keep the channel whole, its back bonds free of anions, the anions apart and the film unpolarised. Then r²SCAN relaxed it for up to about eight steps at one k-point, with the channel's inner planes held, and lined up the two sides by the potentials at their atoms. The insulator's edges are medians over 6 cells of the glass alone, which PET-MAD quenched and r²SCAN relaxed. They are from PBE0 with 1/ε∞ of exact exchange, in one snapshot of PET-MAD's zero-point and 300 K vibrations. The channel's edges are HSE06's at r²SCAN's lattice, with the valence edge raised as spin–orbit coupling raises r²SCAN's. The code is our DFT code, but for the channel's lattice and spin–orbit shift and the glass's ε∞, which are VASP's.", "check_against_measurements": {"summary": "This method failed its check, against internal photoemission from one group on 12 channels and photoemission from seven groups on silicon. Between channels, a change in the insulator's conduction edge over the channel's valence edge was 0.68 eV off (root mean square), where 0.5 was allowed and predicting no change gives 0.70. A change of insulator was 0.69 eV off for electrons, against 0.64, and 0.87 for holes, against 0.92. Without silica, both were about twice as far off as predicting no change. Against internal photoemission, the conduction edges of insulators other than silica lay 0.5 eV too low on silicon, on average, and 0.5 eV too high on germanium. Barriers for holes were 0.7 eV too high on average, and Al₂O₃'s and HfO₂'s on silicon 0.9 to 2.3 eV too high. Nine of the alloy channels weren't compared, SiGe among them. The channel's gap, which the barrier for electrons subtracts, is unchecked, as are the density, the permittivity and the bonds.", "properties": {}}, "caveats": ["The potential feels no long-range field, and it sets where the ions near the interface end up, and so the interface's dipole. Melting eight pairs again in r²SCAN moved their mean barriers by up to 0.7 eV, and the standard errors leave that out.", "A stack has a gap if r²SCAN gives it over 0.3 eV at its one k-point. The others are averaged in, and the mean is unsound if they are the majority.", "By our own rule, a cell is partly crystallised if its cations' strongest Bragg peak is over half a perfect crystal's. Glassy ones have 0.15 to 0.4 of it, and some lie between.", "The hybrid's gaps of these glasses can miss those of real films by about 2 eV either way. Silica's is 9.9 eV against a measured 8.9 (Afanas'ev and Stesmans, 2000)."], "this_stack": {"electron_barrier_ev": -0.234, "hole_barrier_ev": 4.056, "r2scan_gap_at_one_k_point_ev": 0.204}, "mean_of_all_stacks": {"electron_barrier_ev": -0.019, "hole_barrier_ev": 3.842, "percent_with_a_gap": 50.0}, "partly_crystallised": false, "strongest_bragg_peak_of_the_cations": 0.167, "mean_atom_of_the_channel_faces": {"bonds_to_insulator_anions": 2.062, "bonds_to_insulator_cations": 0.125, "bonds_along_the_face": 0.0, "share_with_under_four_bonds": 0.0}, "largest_force_left_ev_angstrom": 0.115, "quench_ps": 15.0, "structure_from_learned_potential": {"lattice_angstrom": [[10.99, 0.0, 0.0], [0.0, 10.99, 0.0], [0.0, 0.0, 34.168]], "sites_fractional": [["Si", 0.9672, 0.9793, 0.3966], ["Si", 0.2493, 0.2392, 0.4069], ["Si", 0.0179, 0.5286, 0.4062], ["Si", 0.2265, 0.7328, 0.4054], ["Si", 0.5267, 0.0265, 0.4039], ["Si", 0.7284, 0.2353, 0.4044], ["Si", 0.5434, 0.5264, 0.4055], ["Si", 0.7544, 0.7459, 0.4074], ["Ge", 0.1184, 0.3687, 0.3676], ["Si", 0.383, 0.1336, 0.3639], ["Ge", 0.1255, 0.8742, 0.3628], ["Si", 0.3824, 0.6277, 0.3681], ["Ge", 0.6242, 0.3754, 0.3626], ["Si", 0.87, 0.1334, 0.3616], ["Ge", 0.6213, 0.8668, 0.3664], ["Si", 0.8826, 0.6327, 0.3632], ["Si", 0.999, 0.2525, 0.3223], ["Ge", 0.256, 0.0041, 0.3233], ["Si", 0.0014, 0.7515, 0.321], ["Ge", 0.2521, 0.4975, 0.3256], ["Si", 0.5009, 0.2523, 0.3213], ["Ge", 0.7459, 0.9974, 0.3228], ["Si", 0.4959, 0.7493, 0.3235], ["Ge", 0.7565, 0.5027, 0.3229], ["Si", 0.1236, 0.1264, 0.2814], ["Si", 0.3764, 0.3736, 0.2814], ["Si", 0.1236, 0.6264, 0.2814], ["Si", 0.3764, 0.8736, 0.2814], ["Si", 0.6236, 0.1264, 0.2814], ["Si", 0.8764, 0.3736, 0.2814], ["Si", 0.6236, 0.6264, 0.2814], ["Si", 0.8764, 0.8736, 0.2814], ["Si", 0.9986, 0.0014, 0.2421], ["Si", 0.2514, 0.2486, 0.2421], ["Si", 0.9986, 0.5014, 0.2421], ["Si", 0.2514, 0.7486, 0.2421], ["Si", 0.4986, 0.0014, 0.2421], ["Si", 0.7514, 0.2486, 0.2421], ["Si", 0.4986, 0.5014, 0.2421], ["Si", 0.7514, 0.7486, 0.2421], ["Ge", 0.1236, 0.3736, 0.2019], ["Si", 0.3764, 0.1264, 0.2019], ["Ge", 0.1236, 0.8736, 0.2019], ["Si", 0.3764, 0.6264, 0.2019], ["Ge", 0.6236, 0.3736, 0.2019], ["Si", 0.8764, 0.1264, 0.2019], ["Ge", 0.6236, 0.8736, 0.2019], ["Si", 0.8764, 0.6264, 0.2019], ["Si", 0.9986, 0.2486, 0.1608], ["Ge", 0.2514, 0.0014, 0.1608], ["Si", 0.9986, 0.7486, 0.1608], ["Ge", 0.2514, 0.5014, 0.1608], ["Si", 0.4986, 0.2486, 0.1608], ["Ge", 0.7514, 0.0014, 0.1608], ["Si", 0.4986, 0.7486, 0.1608], ["Ge", 0.7514, 0.5014, 0.1608], ["Si", 0.1236, 0.1264, 0.1206], ["Si", 0.3764, 0.3736, 0.1206], ["Si", 0.1236, 0.6264, 0.1206], ["Si", 0.3764, 0.8736, 0.1206], ["Si", 0.6236, 0.1264, 0.1206], ["Si", 0.8764, 0.3736, 0.1206], ["Si", 0.6236, 0.6264, 0.1206], ["Si", 0.8764, 0.8736, 0.1206], ["Si", 0.0033, 0.998, 0.0796], ["Si", 0.2554, 0.2461, 0.0807], ["Si", 0.0038, 0.4939, 0.0826], ["Si", 0.2547, 0.7504, 0.0789], ["Si", 0.493, 0.0029, 0.0812], ["Si", 0.7552, 0.2492, 0.0812], ["Si", 0.4964, 0.504, 0.0793], ["Si", 0.756, 0.7452, 0.0823], ["Ge", 0.1238, 0.3661, 0.0417], ["Si", 0.371, 0.1203, 0.0384], ["Ge", 0.1368, 0.8804, 0.0374], ["Si", 0.3823, 0.634, 0.0352], ["Ge", 0.6266, 0.3731, 0.042], ["Si", 0.8886, 0.1345, 0.0403], ["Ge", 0.621, 0.8693, 0.0447], ["Si", 0.8872, 0.6222, 0.0445], ["Si", 0.0298, 0.2305, 0.9957], ["Ge", 0.2493, 0.0103, 0.9864], ["Si", 0.0223, 0.7279, 0.0041], ["Ge", 0.2232, 0.514, 0.9993], ["Si", 0.5229, 0.228, 0.0034], ["Ge", 0.7343, 0.0203, 0.0077], ["Si", 0.5215, 0.6987, 0.9827], ["Ge", 0.744, 0.5192, 0.0025], ["O", 0.4816, 0.6128, 0.945], ["Zn", 0.1715, 0.0005, 0.7418], ["Zn", 0.1158, 0.2007, 0.6763], ["O", 0.4173, 0.3029, 0.5066], ["O", 0.7522, 0.7739, 0.4567], ["Al", 0.0195, 0.5776, 0.7259], ["Zn", 0.2162, 0.9696, 0.5608], ["Zn", 0.201, 0.2623, 0.6004], ["Al", 0.3051, 0.097, 0.8136], ["Al", 0.9005, 0.1574, 0.6213], ["Al", 0.967, 0.5658, 0.8522], ["Al", 0.3841, 0.4149, 0.4712], ["O", 0.963, 0.8757, 0.8212], ["Al", 0.1733, 0.6109, 0.7937], ["Zn", 0.3109, 0.2944, 0.867], ["O", 0.3907, 0.0729, 0.6695], ["O", 0.7207, 0.3394, 0.5327], ["O", 0.1299, 0.6251, 0.4199], ["O", 0.7076, 0.5068, 0.5915], ["Zn", 0.3885, 0.8501, 0.7583], ["O", 0.9447, 0.8962, 0.8941], ["Zn", 0.2995, 0.195, 0.5275], ["Al", 0.7246, 0.6642, 0.6023], ["O", 0.5723, 0.7137, 0.6052], ["O", 0.9152, 0.494, 0.6486], ["Zn", 0.7856, 0.4738, 0.6861], ["O", 0.6846, 0.3391, 0.7002], ["Al", 0.676, 0.8159, 0.7886], ["O", 0.0872, 0.7266, 0.6133], ["Zn", 0.6623, 0.0727, 0.5728], ["Zn", 0.259, 0.723, 0.8568], ["O", 0.6772, 0.5146, 0.8727], ["O", 0.5546, 0.9665, 0.6019], ["O", 0.546, 0.8378, 0.9688], ["O", 0.4448, 0.5098, 0.6755], ["O", 0.113, 0.6262, 0.9856], ["O", 0.6376, 0.1206, 0.4166], ["Al", 0.7712, 0.7447, 0.7002], ["O", 0.5597, 0.1397, 0.7322], ["O", 0.9411, 0.7817, 0.9697], ["Zn", 0.4367, 0.6164, 0.6241], ["O", 0.3302, 0.0263, 0.7684], ["O", 0.9261, 0.444, 0.5611], ["O", 0.9596, 0.1069, 0.8664], ["O", 0.6673, 0.6187, 0.6999], ["O", 0.3014, 0.5736, 0.5928], ["O", 0.3754, 0.3312, 0.7292], ["Zn", 0.5151, 0.4653, 0.8548], ["Zn", 0.8639, 0.9101, 0.4633], ["Zn", 0.2387, 0.7145, 0.6959], ["Al", 0.6379, 0.997, 0.7288], ["O", 0.6454, 0.6513, 0.003], ["Al", 0.6982, 0.2265, 0.7377], ["Al", 0.0536, 0.9597, 0.8573], ["Zn", 0.0882, 0.1039, 0.4783], ["Zn", 0.4899, 0.828, 0.5674], ["O", 0.4536, 0.3494, 0.8903], ["O", 0.3158, 0.8309, 0.5777], ["O", 0.2327, 0.0432, 0.5061], ["Zn", 0.3355, 0.9506, 0.8932], ["Zn", 0.2525, 0.4862, 0.5456], ["O", 0.1527, 0.1763, 0.7301], ["Al", 0.7412, 0.7466, 0.5126], ["O", 0.1833, 0.3266, 0.5456], ["Zn", 0.9667, 0.6654, 0.6458], ["O", 0.0508, 0.6768, 0.7671], ["O", 0.486, 0.2929, 0.9624], ["Zn", 0.563, 0.2603, 0.529], ["O", 0.1262, 0.1264, 0.9851], ["Zn", 0.5226, 0.7006, 0.8968], ["O", 0.5668, 0.904, 0.7647], ["O", 0.8629, 0.8733, 0.4035], ["Al", 0.0618, 0.2079, 0.8442], ["O", 0.8648, 0.5024, 0.8144], ["Al", 0.8851, 0.3763, 0.784], ["O", 0.6248, 0.6714, 0.807], ["Al", 0.7871, 0.4401, 0.9074], ["O", 0.2128, 0.4662, 0.7748], ["Zn", 0.9883, 0.7607, 0.5632], ["Zn", 0.3836, 0.9077, 0.6717], ["O", 0.9808, 0.3067, 0.9596], ["O", 0.8019, 0.7912, 0.7569], ["O", 0.7749, 0.0838, 0.7322], ["O", 0.7464, 0.5805, 0.5038], ["O", 0.7885, 0.7432, 0.6428], ["O", 0.425, 0.6359, 0.8552], ["Zn", 0.5204, 0.3714, 0.701], ["Al", 0.2147, 0.7062, 0.5828], ["O", 0.46, 0.6765, 0.7481], ["O", 0.669, 0.6059, 0.4152], ["O", 0.405, 0.0594, 0.8517], ["O", 0.0152, 0.2583, 0.6022], ["Zn", 0.5673, 0.9887, 0.8526], ["Al", 0.4555, 0.6349, 0.7995], ["O", 0.3025, 0.3424, 0.4348], ["O", 0.802, 0.2838, 0.6251], ["O", 0.4185, 0.7391, 0.6697], ["Al", 0.8615, 0.8569, 0.9357], ["O", 0.2415, 0.4499, 0.951], ["O", 0.9838, 0.0163, 0.4434], ["Zn", 0.082, 0.3887, 0.922], ["O", 0.8146, 0.7072, 0.5616], ["Zn", 0.5796, 0.2322, 0.9161], ["Zn", 0.2748, 0.4386, 0.6851], ["Al", 0.6242, 0.9191, 0.9285], ["Zn", 0.6376, 0.8659, 0.6386], ["O", 0.2012, 0.1218, 0.4321], ["O", 0.7658, 0.9649, 0.9592], ["O", 0.9623, 0.4343, 0.7405], ["Zn", 0.2166, 0.6782, 0.488], ["O", 0.5511, 0.2164, 0.5877], ["O", 0.7099, 0.9019, 0.831], ["O", 0.3081, 0.5331, 0.4952], ["O", 0.2572, 0.8, 0.4479], ["Zn", 0.5813, 0.9598, 0.4911], ["O", 0.763, 0.4989, 0.9531], ["Zn", 0.2955, 0.9771, 0.4567], ["O", 0.8348, 0.8976, 0.517], ["Al", 0.3505, 0.3809, 0.7783], ["Al", 0.7395, 0.5893, 0.8324], ["O", 0.2217, 0.3112, 0.6528], ["O", 0.9484, 0.1485, 0.5156], ["Zn", 0.7836, 0.2158, 0.4955], ["O", 0.1466, 0.2945, 0.8779], ["Zn", 0.8104, 0.1391, 0.8902], ["O", 0.7509, 0.3029, 0.7776], ["Al", 0.9159, 0.3914, 0.6103], ["O", 0.6756, 0.8833, 0.6932], ["O", 0.8354, 0.059, 0.5866], ["O", 0.9185, 0.674, 0.7016], ["O", 0.1179, 0.604, 0.8422], ["O", 0.5131, 0.4706, 0.4478], ["Zn", 0.4139, 0.4419, 0.9398], ["O", 0.7328, 0.8142, 0.9058], ["O", 0.1578, 0.5684, 0.6981], ["O", 0.1917, 0.8744, 0.8735], ["O", 0.3, 0.7115, 0.798], ["Al", 0.9585, 0.8175, 0.7726], ["O", 0.8541, 0.6846, 0.8521], ["O", 0.7407, 0.2897, 0.9029], ["Zn", 0.9245, 0.0377, 0.7117], ["Zn", 0.4352, 0.1071, 0.6156], ["O", 0.4968, 0.8746, 0.8955], ["Zn", 0.3812, 0.1456, 0.7227], ["O", 0.6421, 0.0649, 0.9007], ["O", 0.4713, 0.9835, 0.447], ["O", 0.462, 0.4724, 0.7996], ["O", 0.9732, 0.1066, 0.6637], ["O", 0.1373, 0.6784, 0.5376], ["O", 0.2925, 0.1204, 0.5819], ["O", 0.0161, 0.9264, 0.7405], ["O", 0.6209, 0.1245, 0.9891], ["O", 0.652, 0.1018, 0.515], ["Al", 0.508, 0.6403, 0.7014], ["Al", 0.7791, 0.486, 0.5436], ["Zn", 0.1096, 0.3195, 0.7585], ["O", 0.0456, 0.9323, 0.559], ["Zn", 0.0107, 0.2975, 0.542], ["Zn", 0.7721, 0.4948, 0.4545], ["O", 0.7667, 0.3011, 0.4457], ["O", 0.152, 0.077, 0.83], ["O", 0.3198, 0.2576, 0.8095], ["O", 0.9431, 0.4924, 0.4444], ["Al", 0.8342, 0.8413, 0.8592], ["O", 0.0067, 0.2926, 0.8047], ["Al", 0.9161, 0.0082, 0.5446], ["O", 0.2665, 0.8687, 0.7148], ["O", 0.9412, 0.4724, 0.8926], ["O", 0.5942, 0.8155, 0.5216], ["Zn", 0.6564, 0.3414, 0.6008]]}, "structure_after_r2scan": {"lattice_angstrom": [[10.99, 0.0, 0.0], [0.0, 10.99, 0.0], [0.0, 0.0, 34.168]], "sites_fractional": [["Si", 0.9658, 0.9769, 0.3958], ["Si", 0.2471, 0.2396, 0.4049], ["Si", 0.0153, 0.5302, 0.4051], ["Si", 0.2239, 0.7353, 0.4034], ["Si", 0.524, 0.0294, 0.4025], ["Si", 0.7272, 0.2355, 0.4031], ["Si", 0.5383, 0.5276, 0.4041], ["Si", 0.7495, 0.746, 0.4058], ["Ge", 0.1163, 0.3703, 0.3674], ["Si", 0.3822, 0.1355, 0.3629], ["Ge", 0.123, 0.8748, 0.3614], ["Si", 0.3805, 0.6304, 0.3675], ["Ge", 0.6217, 0.3762, 0.3622], ["Si", 0.8715, 0.1342, 0.362], ["Ge", 0.6175, 0.8689, 0.3658], ["Si", 0.8806, 0.6336, 0.3631], ["Si", 0.999, 0.2526, 0.3219], ["Ge", 0.2559, 0.0046, 0.3225], ["Si", 0.9993, 0.7501, 0.3203], ["Ge", 0.2518, 0.4983, 0.3252], ["Si", 0.5012, 0.2524, 0.3205], ["Ge", 0.7467, 0.9987, 0.3227], ["Si", 0.4953, 0.7494, 0.3225], ["Ge", 0.7564, 0.5028, 0.3223], ["Si", 0.1236, 0.1264, 0.2814], ["Si", 0.3764, 0.3736, 0.2814], ["Si", 0.1236, 0.6264, 0.2814], ["Si", 0.3764, 0.8736, 0.2814], ["Si", 0.6236, 0.1264, 0.2814], ["Si", 0.8764, 0.3736, 0.2814], ["Si", 0.6236, 0.6264, 0.2814], ["Si", 0.8764, 0.8736, 0.2814], ["Si", 0.9986, 0.0014, 0.2421], ["Si", 0.2514, 0.2486, 0.2421], ["Si", 0.9986, 0.5014, 0.2421], ["Si", 0.2514, 0.7486, 0.2421], ["Si", 0.4986, 0.0014, 0.2421], ["Si", 0.7514, 0.2486, 0.2421], ["Si", 0.4986, 0.5014, 0.2421], ["Si", 0.7514, 0.7486, 0.2421], ["Ge", 0.1236, 0.3736, 0.2019], ["Si", 0.3764, 0.1264, 0.2019], ["Ge", 0.1236, 0.8736, 0.2019], ["Si", 0.3764, 0.6264, 0.2019], ["Ge", 0.6236, 0.3736, 0.2019], ["Si", 0.8764, 0.1264, 0.2019], ["Ge", 0.6236, 0.8736, 0.2019], ["Si", 0.8764, 0.6264, 0.2019], ["Si", 0.9986, 0.2486, 0.1608], ["Ge", 0.2514, 0.0014, 0.1608], ["Si", 0.9986, 0.7486, 0.1608], ["Ge", 0.2514, 0.5014, 0.1608], ["Si", 0.4986, 0.2486, 0.1608], ["Ge", 0.7514, 0.0014, 0.1608], ["Si", 0.4986, 0.7486, 0.1608], ["Ge", 0.7514, 0.5014, 0.1608], ["Si", 0.1236, 0.1264, 0.1206], ["Si", 0.3764, 0.3736, 0.1206], ["Si", 0.1236, 0.6264, 0.1206], ["Si", 0.3764, 0.8736, 0.1206], ["Si", 0.6236, 0.1264, 0.1206], ["Si", 0.8764, 0.3736, 0.1206], ["Si", 0.6236, 0.6264, 0.1206], ["Si", 0.8764, 0.8736, 0.1206], ["Si", 0.0035, 0.9988, 0.0797], ["Si", 0.2539, 0.2474, 0.0807], ["Si", 0.0029, 0.4942, 0.0828], ["Si", 0.2507, 0.7534, 0.079], ["Si", 0.4895, 0.0015, 0.0794], ["Si", 0.7546, 0.2496, 0.0821], ["Si", 0.4963, 0.5017, 0.0801], ["Si", 0.7521, 0.744, 0.0804], ["Ge", 0.1232, 0.3681, 0.0414], ["Si", 0.3673, 0.1227, 0.0372], ["Ge", 0.1316, 0.8813, 0.0358], ["Si", 0.3746, 0.629, 0.0377], ["Ge", 0.6258, 0.3701, 0.0427], ["Si", 0.8922, 0.1407, 0.0414], ["Ge", 0.6273, 0.8806, 0.0403], ["Si", 0.8856, 0.6197, 0.044], ["Si", 0.0269, 0.2355, 0.9962], ["Ge", 0.2413, 0.0188, 0.986], ["Si", 0.0161, 0.7279, 0.0038], ["Ge", 0.2172, 0.5178, 0.9995], ["Si", 0.5192, 0.2307, 0.0039], ["Ge", 0.7392, 0.0367, 0.0079], ["Si", 0.5145, 0.6925, 0.989], ["Ge", 0.7435, 0.5121, 0.0031], ["O", 0.4737, 0.6238, 0.948], ["Zn", 0.1587, 0.0035, 0.746], ["Zn", 0.1152, 0.1941, 0.6748], ["O", 0.4073, 0.3189, 0.5094], ["O", 0.7464, 0.7732, 0.4554], ["Al", 0.006, 0.5819, 0.7259], ["Zn", 0.2067, 0.9743, 0.5578], ["Zn", 0.1934, 0.2676, 0.5996], ["Al", 0.2924, 0.0958, 0.8179], ["Al", 0.8943, 0.1569, 0.6207], ["Al", 0.9518, 0.5704, 0.8529], ["Al", 0.3769, 0.4197, 0.47], ["O", 0.947, 0.8801, 0.8219], ["Al", 0.1577, 0.6126, 0.7952], ["Zn", 0.2942, 0.3004, 0.8694], ["O", 0.3657, 0.0786, 0.6687], ["O", 0.7123, 0.3381, 0.5325], ["O", 0.1275, 0.6277, 0.4192], ["O", 0.6958, 0.5077, 0.5901], ["Zn", 0.3764, 0.8566, 0.7599], ["O", 0.9289, 0.8964, 0.8943], ["Zn", 0.2907, 0.2013, 0.5261], ["Al", 0.7111, 0.6651, 0.6005], ["O", 0.5581, 0.7139, 0.6042], ["O", 0.9019, 0.4972, 0.648], ["Zn", 0.7669, 0.4767, 0.6831], ["O", 0.6661, 0.3412, 0.6964], ["Al", 0.6622, 0.8198, 0.789], ["O", 0.0709, 0.7274, 0.61], ["Zn", 0.6515, 0.0731, 0.5722], ["Zn", 0.2466, 0.7379, 0.8573], ["O", 0.6639, 0.5171, 0.8722], ["O", 0.5419, 0.9675, 0.6013], ["O", 0.555, 0.8403, 0.9841], ["O", 0.4295, 0.5157, 0.6753], ["O", 0.1124, 0.6329, 0.9845], ["O", 0.6366, 0.1208, 0.416], ["Al", 0.7584, 0.746, 0.699], ["O", 0.5439, 0.1401, 0.7291], ["O", 0.9324, 0.7804, 0.9696], ["Zn", 0.419, 0.6213, 0.6234], ["O", 0.3173, 0.0272, 0.7719], ["O", 0.9157, 0.4441, 0.561], ["O", 0.9453, 0.1094, 0.8677], ["O", 0.6538, 0.6204, 0.7001], ["O", 0.2886, 0.5786, 0.59], ["O", 0.3627, 0.338, 0.7312], ["Zn", 0.4992, 0.4751, 0.8572], ["Zn", 0.8587, 0.9081, 0.4621], ["Zn", 0.2335, 0.7152, 0.7008], ["Al", 0.6241, 0.998, 0.727], ["O", 0.6368, 0.6369, 0.0072], ["Al", 0.6831, 0.2286, 0.7339], ["Al", 0.0392, 0.9625, 0.8589], ["Zn", 0.0833, 0.1074, 0.4759], ["Zn", 0.477, 0.8287, 0.5655], ["O", 0.4382, 0.3559, 0.8913], ["O", 0.3032, 0.8336, 0.5756], ["O", 0.2294, 0.05, 0.5038], ["Zn", 0.3086, 0.9629, 0.909], ["Zn", 0.2483, 0.4884, 0.5425], ["O", 0.1527, 0.1789, 0.7295], ["Al", 0.7293, 0.7465, 0.5106], ["O", 0.1735, 0.3312, 0.5452], ["Zn", 0.9547, 0.6694, 0.6444], ["O", 0.0365, 0.6799, 0.7675], ["O", 0.4805, 0.2984, 0.9632], ["Zn", 0.5533, 0.2622, 0.5282], ["O", 0.1195, 0.1319, 0.98], ["Zn", 0.5062, 0.7135, 0.9005], ["O", 0.555, 0.9058, 0.7634], ["O", 0.8581, 0.8741, 0.4026], ["Al", 0.0451, 0.2097, 0.8442], ["O", 0.8515, 0.5037, 0.8143], ["Al", 0.871, 0.3785, 0.783], ["O", 0.6117, 0.6725, 0.8052], ["Al", 0.7724, 0.4432, 0.9072], ["O", 0.1974, 0.4661, 0.7772], ["Zn", 0.9739, 0.7665, 0.5599], ["Zn", 0.3638, 0.9132, 0.6717], ["O", 0.9694, 0.313, 0.9612], ["O", 0.7888, 0.7963, 0.7571], ["O", 0.7604, 0.0865, 0.7282], ["O", 0.7387, 0.5797, 0.5027], ["O", 0.7736, 0.7412, 0.6418], ["O", 0.4178, 0.6536, 0.8562], ["Zn", 0.5036, 0.377, 0.7013], ["Al", 0.1995, 0.7098, 0.5795], ["O", 0.4409, 0.6787, 0.7478], ["O", 0.6651, 0.6059, 0.4138], ["O", 0.3847, 0.0531, 0.8572], ["O", 0.0079, 0.2597, 0.602], ["Zn", 0.5445, 0.9841, 0.8595], ["Al", 0.4412, 0.6397, 0.8001], ["O", 0.2983, 0.3356, 0.4359], ["O", 0.7955, 0.2837, 0.6252], ["O", 0.4056, 0.7453, 0.6696], ["Al", 0.8509, 0.8574, 0.9366], ["O", 0.2336, 0.4535, 0.9509], ["O", 0.9851, 0.0076, 0.4432], ["Zn", 0.0679, 0.3918, 0.9228], ["O", 0.801, 0.7108, 0.5601], ["Zn", 0.5678, 0.2374, 0.9165], ["Zn", 0.2605, 0.4418, 0.6857], ["Al", 0.6175, 0.9294, 0.9341], ["Zn", 0.6205, 0.8626, 0.6375], ["O", 0.1934, 0.1209, 0.4288], ["O", 0.7643, 0.973, 0.9599], ["O", 0.9521, 0.4372, 0.7404], ["Zn", 0.1981, 0.6793, 0.4839], ["O", 0.541, 0.2171, 0.5873], ["O", 0.6872, 0.9004, 0.8332], ["O", 0.2948, 0.5377, 0.4918], ["O", 0.2513, 0.8046, 0.4458], ["Zn", 0.5724, 0.9618, 0.4898], ["O", 0.7441, 0.5002, 0.9528], ["Zn", 0.2884, 0.9811, 0.4532], ["O", 0.8235, 0.9011, 0.5158], ["Al", 0.336, 0.3823, 0.781], ["Al", 0.7249, 0.5908, 0.8317], ["O", 0.2127, 0.315, 0.6524], ["O", 0.9405, 0.1529, 0.5137], ["Zn", 0.7735, 0.2163, 0.4941], ["O", 0.1285, 0.301, 0.8771], ["Zn", 0.798, 0.1406, 0.8924], ["O", 0.7372, 0.3073, 0.7731], ["Al", 0.9082, 0.3921, 0.6102], ["O", 0.6616, 0.8829, 0.6919], ["O", 0.8264, 0.0632, 0.5849], ["O", 0.9076, 0.6798, 0.7007], ["O", 0.1024, 0.6108, 0.8433], ["O", 0.5062, 0.4729, 0.4466], ["Zn", 0.4063, 0.447, 0.942], ["O", 0.7161, 0.8187, 0.9089], ["O", 0.1476, 0.5726, 0.6998], ["O", 0.1789, 0.8839, 0.8767], ["O", 0.2847, 0.7136, 0.7989], ["Al", 0.9445, 0.8211, 0.7735], ["O", 0.8369, 0.6879, 0.8518], ["O", 0.7274, 0.293, 0.9014], ["Zn", 0.9138, 0.0376, 0.7109], ["Zn", 0.4232, 0.1085, 0.615], ["O", 0.4784, 0.8849, 0.9087], ["Zn", 0.3623, 0.1509, 0.7235], ["O", 0.6315, 0.0684, 0.903], ["O", 0.4664, 0.9861, 0.4454], ["O", 0.4438, 0.4781, 0.8022], ["O", 0.9682, 0.1049, 0.6631], ["O", 0.1223, 0.6864, 0.5342], ["O", 0.2822, 0.1244, 0.5806], ["O", 0.0041, 0.9311, 0.7419], ["O", 0.6158, 0.1268, 0.9878], ["O", 0.6404, 0.1043, 0.5145], ["Al", 0.4944, 0.6454, 0.7013], ["Al", 0.7695, 0.4856, 0.5426], ["Zn", 0.097, 0.32, 0.7582], ["O", 0.0358, 0.9378, 0.5566], ["Zn", 0.0019, 0.3001, 0.5411], ["Zn", 0.7688, 0.4963, 0.4525], ["O", 0.7633, 0.3021, 0.4448], ["O", 0.1354, 0.079, 0.8302], ["O", 0.3091, 0.2568, 0.8117], ["O", 0.9411, 0.4952, 0.4438], ["Al", 0.8171, 0.8443, 0.86], ["O", 0.9899, 0.2887, 0.8031], ["Al", 0.906, 0.0133, 0.5424], ["O", 0.2551, 0.8734, 0.7163], ["O", 0.926, 0.4769, 0.893], ["O", 0.5829, 0.8169, 0.5201], ["Zn", 0.651, 0.3393, 0.5995]]}, "definitions": "The barrier for holes is the channel's valence edge less the insulator's, and that for electrons is the insulator's conduction edge less the channel's. By our own rule, the glass's valence edge passes over one filled level for every 20 anions, which in oxides usually puts it 0.2 to 0.7 eV under the highest, and with nitrogen can put it further. Its conduction edge passes over up to as many empty levels that are spread over fewer than ten atoms.", "run_times": ["r²SCAN and HSE06 on the channel's crystal in our DFT code (8 atoms): 120 s on 16 vCPUs (Intel Xeon).", "melt, quench and vibrations of the glass with PET-MAD, 6 runs (132 atoms): 1,769 to 4,527 s each on 4 vCPUs (AMD EPYC, Intel Xeon).", "r²SCAN relaxation of the glass in our DFT code, 6 runs (132 atoms): 262 to 813 s each on 16 vCPUs (Intel Xeon).", "levels of the glass in our DFT code, once with HSE06 and twice with dielectric-dependent PBE0, 6 runs (132 atoms): 365 to 1,210 s each on 16 vCPUs (AMD EPYC, Intel Xeon).", "melt and quench of the insulator on the channel with PET-MAD, 10 runs (258 atoms): 641 to 1,588 s each on 16 vCPUs (AMD EPYC, Intel Xeon).", "r²SCAN relaxation of the stack in our DFT code, 10 runs (258 atoms): 166 to 544 s each on 16 vCPUs (AMD EPYC, Intel Xeon)."]}